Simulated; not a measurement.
{"material": "amorphous In₉₃Sn₇ oxide", "family": "amorphous oxide semiconductors", "design": {"base": "In", "second": "Sn", "second_percent": 7, "third": null, "third_percent": 0, "fourth": null, "fourth_percent": 0}, "nominal_atomic_percent": {"In": 36.69, "O": 60.55, "Sn": 2.76}, "method": "One cell of this glass, which learned potentials quenched from the melt and DFT then relaxed. One cell's values scatter about the glass's. Springs kept the hot anions from pairing. So fast a quench leaves more disorder than a real glass has, and the composition may really crystallise or unmix. VASP then calculated the cells in r²SCAN+rVV10 at one k-point, without spin. A cell counts as relaxed if no force is over 0.15 eV/Å. A learned potential proposes how the ions follow a strain or a field, and directions in which it slides are pinned. That can leave one cell's modulus a fifth too high. The moduli are Voigt's averages, an upper bound. Neighbours are counted within 1.32 times the cation's usual distance to its three nearest anions, and their means are over the cations. The mean bond length averages each kind of bond's median. The formation energy is from the elements' crystals and molecules, whose runs had their own cutoff and k-meshes, with no correction. The electrons' responses are plain r²SCAN's. ε∞ is from our DFT code, by perturbation theory on a 3×3×3 mesh, with the cells as VASP had relaxed them. The ions' part of κ is VASP's, with Born charges from a finite field at one k-point. The spectrum is VASP's, of independent electrons on a 3×3×3 mesh, with the empty bands raised by HSE06's shift. Tauc's line is fitted where α is 30,000 to 200,000 per cm, and no gap is given where it ends well below the cells' lowest transitions. The index is at 633 nm, from our DFT code's ε∞, with that spectrum's dispersion.", "check_against_measurements": {"summary": "Against measurements on dense films and bulk glasses of oxides and oxynitrides, this method's mean error, and its root-mean-square error in a change, were: density 1% low and 5% (45 cases); Young's modulus 18% low and 21% (29 cases); index 1% high and 3% (34 cases); dielectric constant κ 3% low and 37% (76 cases); Tauc gap 13% low and 23% (31 cases, and 1 with no value). Over amorphous materials of all sorts, they were 1% high and 2% for 50 bond lengths, and 1% high and 13% for 53 coordination numbers. No formation energy or thermal conductivity was compared. Those cases had ε∞ from VASP's finite field at one k-point, so the index and κ with our DFT code's ε∞ haven't been compared with measurements.", "properties": {"density": {"bar": "met", "least_change_taken_as_resolved": "12%"}, "Young's modulus": {"bar": "missed, with an error in a change of 21% (23% among films), against a bar of 11% and 64% for predicting no change", "least_change_taken_as_resolved": "26%"}, "refractive index": {"bar": "missed, with an error in a change of 4.1% among films, against a bar of 3.5% and 19% for predicting no change", "least_change_taken_as_resolved": "7%"}, "dielectric constant κ": {"bar": "missed, with an error in a change of 37% (45% among films), against a bar of 15% and 90% for predicting no change", "least_change_taken_as_resolved": "57%"}, "mean bond length": {"bar": "missed, with an error in a change of 2.7% among films, against a bar of 2% and 22% for predicting no change", "least_change_taken_as_resolved": "4%"}, "mean coordination number": {"bar": "missed, with an error in a change of 13% (15% among films), against a bar of 10% and 69% for predicting no change", "least_change_taken_as_resolved": "17%"}}}, "atoms_in_the_cell": {"In": 38, "O": 61, "Sn": 2}, "density_g_per_cm3": 6.877, "youngs_modulus_gpa": 106.218, "mean_coordination": 5.675, "mean_bond_length_angstrom": 2.156, "formation_energy_ev_per_atom": -1.773, "static_dielectric_constant": 17.654, "refractive_index": 2.224, "bulk_modulus_gpa": 106.64, "shear_modulus_gpa": 39.812, "electronic_dielectric_constant": 4.577, "hse06_gap_between_levels_at_gamma_ev": 2.031, "failures": [], "structure_from_the_learned_potential": {"cubic_cell_side_angstrom": 11.049, "positions_angstrom": {"In": [[2.038, 7.552, 4.498], [5.327, 7.234, 6.838], [5.905, 7.302, 1.226], [7.902, 2.624, 7.629], [7.175, 5.198, 9.559], [10.961, 4.57, 7.311], [5.308, 1.944, 5.531], [7.719, 2.702, 1.547], [4.743, 4.284, 0.894], [2.857, 9.286, 1.26], [9.205, 2.807, 4.8], [10.605, 8.257, 6.853], [2.194, 1.878, 6.782], [2.017, 0.406, 10.124], [3.144, 9.794, 7.152], [8.109, 7.825, 3.964], [0.699, 7.723, 9.454], [10.544, 5.094, 3.512], [2.377, 0.073, 4.101], [7.699, 10.837, 3.099], [10.676, 9.174, 1.369], [2.435, 3.697, 3.524], [10.448, 10.385, 4.519], [7.987, 0.255, 10.563], [3.907, 6.771, 9.737], [1.666, 6.337, 1.381], [4.738, 0.944, 1.954], [5.118, 10.102, 9.765], [5.181, 9.565, 4.369], [8.202, 5.916, 6.608], [0.128, 1.662, 2.139], [7.334, 10.246, 6.8], [3.47, 4.816, 6.444], [10.583, 0.571, 7.56], [6.331, 4.583, 4.016], [1.829, 3.886, 10.658], [10.07, 2.755, 10.309], [9.482, 5.805, 0.787]], "O": [[5.665, 2.822, 1.949], [6.602, 6.255, 5.302], [4.463, 5.74, 7.998], [9.061, 9.603, 11.031], [0.984, 1.97, 0.19], [9.493, 10.269, 6.544], [6.45, 1.106, 7.154], [0.68, 10.782, 2.708], [3.764, 3.062, 10.323], [8.751, 4.619, 8.106], [0.248, 4.028, 9.318], [4.072, 2.869, 7.261], [2.781, 4.482, 1.499], [9.289, 9.389, 2.961], [5.349, 9.282, 6.497], [2.81, 1.756, 2.858], [7.113, 3.237, 5.56], [9.745, 7.964, 8.781], [6.01, 0.947, 10.08], [9.422, 1.593, 0.899], [6.966, 0.591, 1.388], [8.309, 3.845, 3.162], [3.582, 0.692, 5.774], [0.303, 8.547, 4.965], [1.536, 8.141, 2.436], [9.835, 2.404, 6.745], [0.1, 4.696, 1.284], [3.052, 9.303, 5.085], [6.266, 8.749, 10.827], [5.445, 5.707, 10.651], [8.84, 7.684, 5.894], [0.262, 3.082, 3.639], [3.748, 10.949, 0.269], [3.889, 10.202, 2.804], [10.94, 7.318, 0.372], [9.247, 6.514, 2.767], [7.049, 6.975, 8.266], [8.416, 4.02, 11.028], [1.164, 9.383, 7.976], [9.796, 4.858, 5.481], [1.125, 1.398, 8.51], [9.076, 1.353, 9.087], [0.854, 0.553, 5.629], [9.304, 1.005, 3.776], [1.535, 5.657, 3.646], [1.238, 9.643, 10.928], [2.014, 6.076, 10.251], [7.359, 9.744, 4.829], [5.797, 5.524, 2.288], [6.353, 8.452, 2.916], [6.424, 3.412, 8.852], [1.644, 3.82, 6.235], [7.899, 6.714, 10.962], [3.764, 7.492, 0.778], [3.64, 6.681, 5.54], [3.996, 8.6, 8.755], [3.688, 0.362, 8.631], [7.305, 9.958, 8.824], [5.782, 0.65, 3.91], [4.326, 3.782, 4.653], [0.649, 6.536, 7.546]], "Sn": [[8.032, 8.313, 9.737], [4.909, 2.123, 8.92]]}}, "structure_relaxed_by_dft": {"cubic_cell_side_angstrom": 11.043, "positions_angstrom": {"In": [[2.037, 7.546, 4.501], [5.33, 7.232, 6.821], [5.901, 7.294, 1.225], [7.906, 2.624, 7.624], [7.178, 5.195, 9.558], [10.964, 4.574, 7.299], [5.31, 1.946, 5.527], [7.72, 2.69, 1.552], [4.737, 4.278, 0.896], [2.858, 9.281, 1.263], [9.199, 2.809, 4.794], [10.6, 8.266, 6.854], [2.196, 1.876, 6.778], [2.01, 0.402, 10.115], [3.141, 9.79, 7.152], [8.099, 7.811, 3.962], [0.709, 7.72, 9.454], [10.543, 5.093, 3.512], [2.372, 0.069, 4.098], [7.686, 10.815, 3.094], [10.666, 9.158, 1.367], [2.43, 3.696, 3.537], [10.434, 10.385, 4.512], [7.985, 0.256, 10.559], [3.914, 6.77, 9.729], [1.676, 6.332, 1.384], [4.739, 0.944, 1.951], [5.114, 10.103, 9.758], [5.17, 9.56, 4.373], [8.204, 5.908, 6.602], [0.133, 1.665, 2.127], [7.322, 10.244, 6.801], [3.469, 4.816, 6.441], [10.574, 0.568, 7.554], [6.323, 4.584, 4.011], [1.827, 3.885, 10.657], [10.065, 2.756, 10.296], [9.477, 5.794, 0.785]], "O": [[5.668, 2.824, 1.954], [6.611, 6.267, 5.284], [4.464, 5.743, 7.99], [9.052, 9.591, 11.031], [0.988, 1.966, 0.186], [9.478, 10.263, 6.536], [6.449, 1.111, 7.149], [0.675, 10.777, 2.699], [3.763, 3.056, 10.32], [8.758, 4.619, 8.114], [0.256, 4.028, 9.303], [4.067, 2.876, 7.261], [2.776, 4.47, 1.503], [9.281, 9.377, 2.956], [5.341, 9.285, 6.512], [2.811, 1.759, 2.86], [7.111, 3.256, 5.572], [9.743, 7.959, 8.783], [6.007, 0.954, 10.083], [9.416, 1.583, 0.895], [6.949, 0.573, 1.382], [8.295, 3.852, 3.158], [3.588, 0.689, 5.764], [0.315, 8.563, 4.968], [1.534, 8.14, 2.441], [9.836, 2.4, 6.737], [0.1, 4.671, 1.284], [3.05, 9.293, 5.089], [6.243, 8.725, 10.803], [5.448, 5.701, 10.648], [8.86, 7.665, 5.882], [0.251, 3.076, 3.64], [3.74, 10.95, 0.269], [3.887, 10.198, 2.805], [10.936, 7.3, 0.374], [9.245, 6.51, 2.762], [7.05, 6.973, 8.254], [8.41, 4.01, 11.028], [1.159, 9.398, 7.978], [9.792, 4.853, 5.478], [1.121, 1.403, 8.507], [9.073, 1.349, 9.076], [0.853, 0.555, 5.626], [9.274, 1.004, 3.779], [1.536, 5.656, 3.652], [1.228, 9.632, 10.917], [2.019, 6.07, 10.237], [7.349, 9.722, 4.833], [5.746, 5.535, 2.307], [6.344, 8.454, 2.906], [6.426, 3.412, 8.848], [1.644, 3.817, 6.214], [7.895, 6.713, 10.961], [3.756, 7.48, 0.782], [3.651, 6.672, 5.521], [3.974, 8.603, 8.759], [3.683, 0.367, 8.618], [7.306, 9.958, 8.825], [5.788, 0.65, 3.907], [4.328, 3.781, 4.651], [0.667, 6.54, 7.528]], "Sn": [[8.026, 8.307, 9.731], [4.91, 2.126, 8.917]]}}, "run_times": ["r²SCAN response to a field in our DFT code, 4 runs (99 to 101 atoms): 30 to 35 s each on one H100."]}